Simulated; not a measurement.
{"subject": "Diffusion of one Ni adatom on Ag(111) under 3% of biaxial tension", "series": ["Adatoms on Ag(111) under 3% of biaxial tension, in which the adatom changes", "Ni adatoms on Ag(111), under strain, in which the biaxial strain changes"], "substrate": "The cell has Ag₆₄ and one adatom, in 11.88 × 11.88 Å at 60°, and is 22.6 Å high. It was cut from the fcc crystal (a = 4.077 Å in r²SCAN+rVV10), with close-packed rows along x, and its lowest 32 atoms are held. The clean slab was relaxed in each semilocal method, also from one random shake, which found nothing lower by over 0.02 eV. No other reconstruction was tried, whatever the real face does.", "method": {"r²SCAN+rVV10": "Plane-wave PAW in the DFT code, with a cutoff of 510 eV (the middle of a smooth one), 3 × 3 k-points centred on Γ, Gaussian smearing of 0.15 eV extrapolated to zero, and a dipole correction. Spin is collinear, with a free moment. Each site and saddle is converged to 0.03 eV/Å on DFT's own forces, and each saddle's DFT curvature along its path is negative or nearly zero, unless a doubt says otherwise. Forces had an SCF tolerance of 1e-6 eV an atom, which is looser than the default. Each energy had the default, and the program's search for lower electronic states.", "PBEsol": "Converged in the same way at its own lattice constant (-0.6%), with a cutoff of 420 eV. Its points began at r²SCAN+rVV10's, and it had no search of its own for other sites or paths.", "RPBE": "Converged in the same way at its own lattice constant (+3.3%), with a cutoff of 420 eV. Its points began at r²SCAN+rVV10's, and it had no search of its own for other sites or paths.", "search": "The learned potential PET-OMat-S v1.0.0, corrected to this case's 20 r²SCAN+rVV10 points, proposed the structures. From 6 unlike places it found 2 sites and traced 1 path between sites, and 4 exchanges with one surface atom, of which DFT followed the lowest if it came within about 0.6 eV of the hops. Every energy here is DFT's, but which sites a saddle joins, and the stability of each point in other directions, rest on that corrected potential. An exchange that DFT didn't follow can still end far below the adatom's lowest site.", "left_out": "The energies have no zero-point or thermal part, and no spin–orbit coupling. The cell is neutral, and the surface has no defects but those named."}, "known_errors": ["No measurement on a strained, capped, alloyed or partly covered metal was compared. Against 87 measured barriers on flat faces, mostly of metals, r²SCAN+rVV10's median error is 26% (0.08 eV), more often too high than too low, which misses our mark of 20%. Between cases that share an adatom or a substrate and differ by over 0.1 eV, it has the right order in 169 of 186 pairs, with a mean error of 47% of the mean difference. The measurements have errors too, and those of different laboratories sometimes differ severalfold. On the 67 that all three have, the median errors are 25% in r²SCAN+rVV10, 26% in PBEsol and 19% in RPBE.", "Against 26 measured adsorption energies of metal atoms, nearly all on metals, r²SCAN+rVV10's median error is 26% (0.53 eV; always guessing the measured median gives 15%), and it binds too strongly in 21. That misses our mark of 10%.", "A harder search from other starts, begun on another potential, was made for 24 random cases of this sort. It changed none of 31 barriers by over 0.03 eV, and 2 more had a value in only one of the searches. Rearranged structures are only met by chance, and it met one over 0.1 eV below the usual search's lowest in 1 of those cases. In one its lowest site was 1.6 eV (20%) higher.", "In 15 random cases on flat metals, two more layers with a finer k-mesh and more vacuum changed barriers by a mean of 0.01 eV (2% of their mean size) and at most 0.03 eV, and adsorption energies by a mean of 0.04 eV (1% or less of their mean size) and at most 0.14 eV. In 1 case the larger cell gave no barrier. In one more the two cells' lowest sites were unlike structures, 2.8 eV apart.", "In 11 random cases on flat metals, a wider cell changed barriers by a mean of 0.01 eV (3% of their mean size) and at most 0.07 eV, and adsorption energies by a mean of 0.04 eV (1% of their mean size) and at most 0.11 eV. In one more the two cells' lowest sites were unlike structures, 1.1 eV apart."], "meanings": "An adsorption energy is from the clean slab and the free atom, and is negative where the atom binds. A barrier for hopping is the highest saddle on the lowest route that was found from the adatom's lowest site to a copy of it, less that site's energy. A structure counts as rearranged, and not as a site, if an atom of the slab has left its place, or if the adatom lies over 2 Å below where it would touch the slab from above (by covalent radii).", "energies_eV": {"barrier for hopping, in the easiest direction": {"r²SCAN+rVV10": 0.068, "PBEsol": 0.07, "RPBE": 0.041}, "adsorption energy": {"r²SCAN+rVV10": -2.631, "PBEsol": -3.073, "RPBE": -2.095}}, "agreement_between_methods": ["The barrier for hopping spans 0.029 eV among these 3 methods, or 49% of their mean size.", "The adsorption energy spans 0.978 eV among these 3 methods, or 38% of their mean size.", "They agree on the sign of each energy that more than one of them gives."], "rates_per_second": {"about": "At 25, 100, 250 and 400 °C, for crossing one copy of that saddle from the site that its barrier counts from, by transition-state theory with no tunnelling or recrossing. Every method takes r²SCAN+rVV10's prefactors, which treat the adatom alone, on a held slab, as a quantum harmonic oscillator. The prefactors haven't been checked against measurements, and an error of 0.1 eV in a barrier changes a rate 49-fold at 25 °C and 5.6-fold at 400 °C.", "hopping, in the easiest direction": {"prefactor": "2.1e12, 2.1e12, 2.1e12, 2.1e12 (from vibrations of 2.9, 3.1 and 5.0 THz at the site, and 4.3 and 5.0 THz across the saddle)", "note": "The barrier is under 3 kT from 25 °C in r²SCAN+rVV10, PBEsol and RPBE. The motion is then no longer by separate hops, and the rate is only a scale.", "r²SCAN+rVV10": "1.5e11, 2.5e11, 4.6e11, 6.5e11", "PBEsol": "1.4e11, 2.4e11, 4.4e11, 6.2e11", "RPBE": "4.2e11, 5.8e11, 8.4e11, 1.0e12", "fastest_over_slowest": "3.1, 2.5, 1.9, 1.6"}}, "routes_in_r²SCAN+rVV10": {"barrier for hopping, in the easiest direction": "Routes of this height span the whole plane. On the corrected potential one of them has 2 moves, of 1.7 and 1.7 Å, and advances by (3.0, 0.0) Å."}, "sites_and_saddles_in_r²SCAN+rVV10": {"lowest site": {"place": "an fcc hollow (above no atom of the second layer)", "nearest_neighbours_A": "2 Ag at 2.53, 1 Ag at 2.55", "height_over_the_clean_slab's_outermost_atom_A": 1.82, "most_displaced_atom_of_the_slab": "Ag, by 0.07 Å", "adatom's_Bader_charge_e": 0.1, "adatom's_Hirshfeld_moment_muB": 1.12, "cell's_moment_muB": 1.07, "change_in_the_work_function_eV": -0.13, "atoms_around_the_adatom_A": "Ni 0.00 0.00 0.00; Ag -1.52 -0.91 -1.81; Ag 0.03 1.77 -1.81; Ag 1.55 -0.90 -1.81; Ag -2.93 1.69 -1.80; Ag 0.02 -3.43 -1.80; Ag 2.98 1.70 -1.80"}, "saddle of the hop": {"energy_over_the_lowest_site_eV": 0.068, "place": "a bridge", "nearest_neighbours_A": "2 Ag at 2.47, 1 Ag at 2.79", "height_over_the_clean_slab's_outermost_atom_A": 1.73, "most_displaced_atom_of_the_slab": "Ag, by 0.21 Å", "adatom's_Bader_charge_e": 0.1, "adatom's_Hirshfeld_moment_muB": 1.11, "cell's_moment_muB": 1.06, "change_in_the_work_function_eV": -0.1, "adatom's_rough_share_of_the_motion_along_the_path": 0.91, "atoms_around_the_adatom_A": "Ni 0.00 0.00 0.00; Ag 1.01 1.37 -1.78; Ag -0.68 -1.56 -1.78; Ag -1.97 1.14 -1.63; Ag 2.23 -1.29 -1.63; Ag -0.57 0.33 -4.00"}, "other site 1": {"energy_over_the_lowest_site_eV": 0.011, "place": "an hcp hollow (above an atom of the second layer)", "nearest_neighbours_A": "2 Ag at 2.53, 1 Ag at 2.54", "height_over_the_clean_slab's_outermost_atom_A": 1.81, "most_displaced_atom_of_the_slab": "Ag, by 0.08 Å", "adatom's_Bader_charge_e": 0.1, "adatom's_Hirshfeld_moment_muB": 1.11, "cell's_moment_muB": 1.07, "change_in_the_work_function_eV": -0.12, "atoms_around_the_adatom_A": "Ni 0.00 0.00 0.00; Ag -0.03 -1.78 -1.80; Ag 1.53 0.91 -1.80; Ag -1.56 0.90 -1.80; Ag 2.93 -1.69 -1.79; Ag -2.98 -1.70 -1.79; Ag -0.02 3.44 -1.79; Ag -0.02 0.01 -4.09"}}, "clean_surface": {"work_function_eV": {"r²SCAN+rVV10": 4.41, "PBEsol": 4.49, "RPBE": 4.13}, "top_layer's_d_band_centre_from_the_Fermi_level_eV": {"r²SCAN+rVV10": {"Ag": -4.35}}}, "free_atom": {"moment_muB": {"r²SCAN+rVV10": 2.0, "PBEsol": 2.0, "RPBE": 2.0}}, "run_times": ["r²SCAN+rVV10 relaxation of a bulk metal in the DFT code (1 atoms): 8 s on 8 vCPUs (AMD EPYC).", "r²SCAN+rVV10 relaxation of a clean slab (64 atoms): 330 s on 16 vCPUs (AMD EPYC).", "search for sites and paths on the learned potential PET-OMat-S v1.0.0 (65 atoms): 141 s on 8 vCPUs (AMD EPYC).", "r²SCAN+rVV10 single points that steer the search in the DFT code, 6 runs (65 atoms): 18 to 46 s each on one H100.", "search for sites and paths on the learned potential PET-OMat-S v1.0.0, corrected to the DFT points so far, 4 runs (65 atoms): 122 to 200 s each on 8 vCPUs (AMD EPYC, Intel Xeon).", "r²SCAN+rVV10 points that settle a minimum, and its search for lower states, in the DFT code, 3 runs (65 atoms): 49 to 61 s each on one H100.", "r²SCAN+rVV10 points that settle a saddle, and its search for lower states, in the DFT code, 2 runs (65 atoms): 65 to 199 s each on one H100.", "r²SCAN+rVV10 single point of a clean slab, with the search for lower states, in the DFT code (64 atoms): 635 s on 16 vCPUs (Intel Xeon 6975P-C).", "r²SCAN+rVV10 states of a free atom in the DFT code (1 atoms): 150 s on 8 vCPUs (AMD EPYC).", "r²SCAN+rVV10 single points for the adatom's vibrations in the DFT code, 2 runs (65 atoms): 80 to 89 s each on one H100.", "PBEsol relaxation of a bulk metal in the DFT code (1 atoms): 8 s on 8 vCPUs (AMD EPYC).", "PBEsol relaxation of a clean slab, 2 runs (64 atoms): 21 to 232 s each on 16 vCPUs (AMD EPYC).", "PBEsol single point of a clean slab, with the search for lower states, in the DFT code (64 atoms): 393 s on 16 vCPUs (Intel Xeon).", "PBEsol states of a free atom in the DFT code (1 atoms): 58 s on 8 vCPUs (AMD EPYC).", "PBEsol points that settle a minimum, and its search for lower states, in the DFT code, 2 runs (65 atoms): 27 to 29 s each on one H100.", "PBEsol points that settle a saddle, and its search for lower states, in the DFT code (65 atoms): 34 s on one H100.", "RPBE relaxation of a bulk metal in the DFT code (1 atoms): 8 s on 8 vCPUs (AMD EPYC).", "RPBE relaxation of a clean slab, 2 runs (64 atoms): 19 to 637 s each on 16 vCPUs (AMD EPYC, Intel Xeon).", "RPBE single point of a clean slab, with the search for lower states, in the DFT code (64 atoms): 309 s on 16 vCPUs (Intel Xeon).", "RPBE states of a free atom in the DFT code (1 atoms): 18 s on 8 vCPUs (AMD EPYC).", "RPBE points that settle a minimum, and its search for lower states, in the DFT code, 2 runs (65 atoms): 28 to 34 s each on one H100.", "RPBE points that settle a saddle, and its search for lower states, in the DFT code (65 atoms): 38 s on one H100."]}